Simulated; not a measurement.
{"formula": "MgZnO2", "space_group": "Pna2_1", "property": "surface energy and band edges", "of": {"face": "(0 1 0)", "termination": "MgZnO2, with MgZnO2 at 1.62 Å beneath it as cut", "pattern": "2 of 2 that end so"}, "method": {"name": "r²SCAN on a slab, with HSE06 for the band edges that are marked so", "program": "dft", "known_error": "In our tests on ten faces, ionisation energies were on average 0.4 eV off in HSE06 and 0.8 in r²SCAN, and up to 1.1 and 1.7 too low (MgO), and seven faces' affinities 0.3 and 0.4 eV off on average, and up to 0.9 and 1.2; the surface energy is untested."}, "notes": ["The band edges are the crystal's own, and leave out the face's states in the gap.", "The cut breaks 6.9 Mg–O (1.97 Å) and 6.9 Zn–O (1.97 Å) bonds per nm², for the two new faces together.", "The slab is bare and stoichiometric. A learned potential (PET-OMat) chose its cut and starting positions, from which r²SCAN relaxed it, with its middle held. A reconstruction may have been missed.", "The remaining notes are on the crystal's structure and ground state.", "The gap in r²SCAN is typically 20 to 30% too narrow, by our tests."], "structure": {"cell": {"a": 5.645, "b": 6.495, "c": 5.151}, "sites": [["Mg", "4a", 0.0864, 0.1249, 0], ["Zn", "4a", 0.0825, 0.6251, -0.0002], ["O", "4a", 0.0831, 0.1232, 0.6162], ["O", "4a", 0.0825, 0.6267, 0.6139]], "relaxed_in": "r²SCAN", "starting_structure": "a calculated one from the Alexandria database", "slab": {"atoms": 48, "thickness_A": 19.5, "surface_cell": {"a": 5.15, "b": 5.64, "gamma": 90.0}}}, "values": {"surface_energy_J_per_m2": 1.35, "ionisation_energy_eV": 6.11, "electron_affinity_eV": 3.4, "ionisation_energy_hse06_eV": 6.92, "electron_affinity_hse06_eV": 3.03, "gap_at_face_eV": 2.53, "filled_surface_states_above_valence_top_eV": 0.19, "tensile_surface_stress_averaged_over_directions_N_per_m": -0.4, "outer_atoms_move_out_from_slab_middle_A": {"O": -0.01, "Zn": -0.26, "Mg": -0.1}}, "ground_state": {"method": "r²SCAN", "program": "dft", "energy_above_hull_meV_per_atom": 52, "magnetic_order": "none"}, "notes_on_the_results": {"notes": ["Another cut of this face gives 1.35 J/m²."]}, "run_times": {"this_property": ["The learned potential PET-OMat, first guess at the structure, which DFT may not use (16 atoms): 10 s on 4 vCPUs (AMD EPYC).", "The learned potential PET-OMat, screening and relaxations of candidate slabs, 4 runs (at most 128 atoms): from 38 s (1 face) to 6.0 min (13 faces) on 16 vCPUs (AMD EPYC), summing to 9.3 min.", "r²SCAN relaxation in a fixed cell, 8 runs (cell with vacuum, 4 steps): from 50 s (32 atoms, 12 k-points) to 7.1 min (80 atoms, 8 k-points) on 16 vCPUs, summing to 18 min.", "r²SCAN single point, 9 runs: from 13 s (16 atoms, 72 k-points) to 91 s (32 atoms, 16 k-points, cell with vacuum) on 4 vCPUs (Intel Xeon), summing to 6.8 min.", "r²SCAN single point, 7 runs (cell with vacuum): from 28 s (48 atoms, 6 k-points) to 2.4 min (80 atoms, 12 k-points) on 16 vCPUs, summing to 8.2 min.", "r²SCAN single point with band energies, 4 runs (cell with vacuum): from 2.9 min (48 atoms, 16 k-points, bands at 28 k-points) to 12 min (80 atoms, 12 k-points, bands at 29 k-points) on 16 vCPUs, summing to 21 min.", "r²SCAN single point with band energies, 2 runs (16 atoms, bands at 1 k-point): 12 s (32 k-points) and 16 s (54 k-points) on 4 vCPUs (Intel Xeon).", "HSE06 single point, 5 runs: from 32 s (16 atoms, 54 k-points) to 12 min (48 atoms, 6 k-points, cell with vacuum) on 16 vCPUs, summing to 22 min.", "Together these used 22 vCPU-hours.", "These runs were for 4 cuts of its faces together."]}}